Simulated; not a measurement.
{"conductor": "RuAl (CsCl type)", "grain_boundary": "asymmetric 52.2° boundary (3 -4 0)/(2 -11 10) (Σ75)", "guest": "C", "series": ["C at the asymmetric 52.2° boundary (3 -4 0)/(2 -11 10) (Σ75) of RuAl (CsCl type)", "1.5 guests per nm² at the asymmetric 52.2° boundary (3 -4 0)/(2 -11 10) (Σ75) of RuAl (CsCl type)"], "method_of_the_energies": "Plane-wave PAW DFT in our DFT code, at 0 K, without vibrations or spin–orbit coupling. The periodic cell has 314 atoms, and two boundaries about 16 Å apart, which an inversion makes alike. r²SCAN relaxed its atoms (to 0.015 eV/Å, on a coarser mesh, and without the program's test for saddles) and its third vector. The energies are single points on a mesh of 16 k-points in the whole zone, in a single layer along the normal, with a Gaussian smearing of 0.15 eV extrapolated to none, and with the search for lower electronic states on. Those in PBEsol and RPBE are on r²SCAN's structures, scaled evenly to each method's own bulk volume. The plane waves fade out smoothly around 540 eV in r²SCAN, 510 eV in PBEsol and 510 eV in RPBE. The segregation energy is the mean cost of moving a guest to the boundary from the perfect crystal, so a negative one favours the boundary. In the perfect crystal the guest is taken as an added atom, and has the lowest of 2 forms that r²SCAN relaxed, in holes that a learned potential proposed. That cell is fixed, and has 144 sites and 70 k-points. Any of the host's formula units that are gained or lost count at the bulk's energy. The clean boundary has the same cutoffs and k-points.", "method_of_the_resistance": "Landauer transmission at zero bias between two semi-infinite perfect crystals, from plane-wave PAW DFT in our DFT code, in r²SCAN, PBEsol and LAK (the meta-GGA of Lebeda, Aschebrock and Kümmel), all on one structure. The junction's potential comes from a slab of 460 atoms, with about 15 Å or more of each crystal, k-points that span 38 Å or more, a Gaussian smearing of 0.1 eV and no search for lower electronic states. Each crystal's potential comes from a bulk run of its own. The plane waves fade out smoothly around 540 eV in r²SCAN, 510 eV in PBEsol and 570 eV in LAK. The conductance per area, G, is averaged over the electrons' energies at 300 K, with the atoms at rest, and is summed over 50 inequivalent k-points in r²SCAN, on a fixed mesh of 12×8. With G₁ and G₂ the perfect crystals' ballistic conductances, the specific resistance is 1/G − (1/G₁ + 1/G₂)/2, a formula that takes the arriving electrons' directions to be randomised. 1 fΩ m² is 10⁻¹⁵ Ω m². The junction is one boundary of the periodic cell, cut midway to the next on each side, and not relaxed again. The program's second, refined self-consistent run was left out.", "structure_found_by": "The clean boundary is the lowest that r²SCAN relaxed after a search on learned potentials. Each of its repeats was given 2 guests. 4 independent searches, and one more from their best, made 11,669 trials on the learned NEP89 and PET-MAD-XS, many with annealing, that varied the guests' places and the host's atoms. The learned PET-MAD ranked the best, and another learned potential annealed the lowest again. r²SCAN relaxed 19 candidates, and this is the lowest that ended soundly, as the relaxation's mesh ranked them. No larger repeat was tried, and the search kept the boundary to a layer about 10 Å thick. The host could rebuild, so the added resistance includes any change of the host's own form, and the segregation energy any gain that the clean boundary's search had missed.", "tests": "For three lone O and C atoms at such boundaries in Ru and Cu, finer meshes at the boundary changed the segregation energy by at most 0.025 eV (2.5%). A finer sum over k-points, with 15 Å of each crystal in place of 11, changed the added resistance by at most 3% of itself. Thicker grains weren't tested with a guest. Without one, grains about 1.7 times as thick changed the resistance by 7% in MoSi2, by 4% in Cu and by under 2% in seven other conductors. On 15 ordered grain boundaries in 11 conductors, 25 Å of each crystal in the slab changed the resistance by at most 0.5%. As a second code, SIESTA with TBtrans repeated 21 of our smaller general boundaries and faults in PBEsol, on the same structures and by the same formula. Of those, 9 had guests, and all were drawn at random. Our DFT code's whole resistance differed from SIESTA's by a median 0.9%, and by at most 19%.", "lab_check": "We found no usable measurement of what a known amount of an impurity adds to a boundary's resistance. On elemental metals' clean boundaries this method missed its lab check, as in earlier studies, since real polycrystals resisted up to several times as much. These energies haven't been compared with measurements.", "geometry": {"chosen": "At random, from the boundaries with unlike planes on the two sides that fit a small periodic cell, are turned by over 15° and lie over 10° from a symmetric one, leaving out those near Σ3 to Σ11. It stands for a general boundary, but isn't a draw from a real film's.", "lower grain": {"plane": "(3 -4 0)", "along_x": "[0 0 -1]"}, "upper grain": {"plane": "(2 -11 10)", "along_x": "[-1 -2 -2]"}, "disorientation_deg": 52.2, "that_smallest_equivalent_rotation's_axis_from_the_boundary's_normal_deg": 90, "sigma": 75, "largest_strain_of_either_grain_in_the_plane_percent": 0.0, "r²SCAN_lattice_constants_A": [2.983, 2.983, 2.983]}, "guests_per_nm2": 1.5, "segregation_energy_eV": {"r²SCAN": -1.5, "PBEsol": -1.45, "RPBE": -1.39}, "resistance": {"r²SCAN": {"specific_resistance_fOhm_m2": 1.52, "conductance_per_fOhm_m2": 0.4426, "perfect_crystal's_ballistic_conductance_per_fOhm_m2": {"lower grain": 1.36, "upper grain": 1.36}, "percent_of_channels_reflected": {"lower grain": 67.4, "upper grain": 67.5}, "percent_that_must_reflect_for_want_of_a_channel_at_the_same_wavevector_of_this_cell": {"lower grain": 4.0, "upper grain": 4.0}, "change_in_the_resistance_on_every_other_k_point_percent": -0.4}, "PBEsol": {"specific_resistance_fOhm_m2": 1.46, "conductance_per_fOhm_m2": 0.4565, "perfect_crystal's_ballistic_conductance_per_fOhm_m2": {"lower grain": 1.36, "upper grain": 1.37}, "percent_of_channels_reflected": {"lower grain": 66.5, "upper grain": 66.6}, "percent_that_must_reflect_for_want_of_a_channel_at_the_same_wavevector_of_this_cell": {"lower grain": 4.0, "upper grain": 4.0}, "change_in_the_resistance_on_every_other_k_point_percent": -0.5}, "LAK": {"specific_resistance_fOhm_m2": 1.6, "conductance_per_fOhm_m2": 0.4275, "perfect_crystal's_ballistic_conductance_per_fOhm_m2": {"lower grain": 1.35, "upper grain": 1.36}, "percent_of_channels_reflected": {"lower grain": 68.4, "upper grain": 68.6}, "percent_that_must_reflect_for_want_of_a_channel_at_the_same_wavevector_of_this_cell": {"lower grain": 4.0, "upper grain": 4.0}, "change_in_the_resistance_on_every_other_k_point_percent": 0.4}}, "its_range_across_methods_as_percent_of_their_mean": 9.5, "resistivity_that_one_such_boundary_across_a_line_every_10_nm_would_add_uOhm_cm": {"r²SCAN": 15.2, "PBEsol": 14.6, "LAK": 16.0}, "the_clean_boundary": {"r²SCAN_energy_J_m2": 1.7, "specific_resistance_fOhm_m2": {"r²SCAN": 1.34, "PBEsol": 1.28, "LAK": 1.41}}, "added_resistance": {"fOhm_m2": {"r²SCAN": 0.184, "PBEsol": 0.178, "LAK": 0.189}, "as_percent_of_the_clean": {"r²SCAN": 13.7, "PBEsol": 13.9, "LAK": 13.3}, "agreement": "Every method has the resistance rise.", "fOhm_m2_on_every_other_k_point": {"r²SCAN": 0.188, "PBEsol": 0.178, "LAK": 0.195}}, "the_boundary": {"about": "In r²SCAN, against the perfect crystal with as many atoms. An atom is disturbed if its dozen or so nearest neighbours lie, as a root mean square, over 0.26 Å from their places on either side, where one of the wrong element counts as missing. Those counts, the distances and the holes are of the host's atoms alone. A guest's neighbours reach to 1.25 times its shortest bond to another element, allowing for the atoms' sizes.", "guests": [{"height_over_the_boundary's_plane_A": -0.6, "neighbours_A": [["Ru", 1.96], ["Ru", 1.96], ["Ru", 1.97], ["Ru", 1.99], ["Al", 2.09], ["Al", 2.12]], "Voronoi_volume_A3": 8.2, "Bader_charge_e": -1.37}, {"height_over_the_boundary's_plane_A": 0.5, "neighbours_A": [["Ru", 1.94], ["Ru", 1.97], ["Ru", 1.98], ["Al", 2.07], ["Ru", 2.07]], "Voronoi_volume_A3": 8.8, "Bader_charge_e": -1.4}], "the_guest_in_the_bulk": {"sort": "an added atom", "neighbours_A": [["Al", 1.93], ["Al", 1.93], ["Ru", 2.02], ["Ru", 2.02], ["Ru", 2.02], ["Ru", 2.02]], "Voronoi_volume_A3": 7.9, "Bader_charge_e": -1.61}, "with_the_guests": {"repeat's_area_A2": 133.5, "excess_volume_A3_per_A2": 0.47, "disturbed_atoms_per_nm2": 36.0, "thickness_of_their_layer_A": 5.3, "change_in_pairs_within_2.78_A_per_nm2": {"Al–Al": 4.5, "Al–Ru": -30.7, "Ru–Ru": 9.0}, "shortest_distances_A": {"Al–Al": {"here": 2.49, "in_the_bulk": 2.98}, "Al–Ru": {"here": 2.4, "in_the_bulk": 2.58}, "Ru–Ru": {"here": 2.35, "in_the_bulk": 2.98}}, "roomiest_hole's_distance_to_its_atoms_A": {"here": 2.22, "in_the_bulk": 1.67}}, "clean": {"repeat's_area_A2": 133.5, "excess_volume_A3_per_A2": 0.36, "disturbed_atoms_per_nm2": 35.2, "thickness_of_their_layer_A": 5.2, "change_in_pairs_within_2.78_A_per_nm2": {"Al–Al": 6.7, "Al–Ru": -33.0, "Ru–Ru": 10.5}, "shortest_distances_A": {"Al–Al": {"here": 2.46, "in_the_bulk": 2.98}, "Al–Ru": {"here": 2.38, "in_the_bulk": 2.58}, "Ru–Ru": {"here": 2.37, "in_the_bulk": 2.98}}, "roomiest_hole's_distance_to_its_atoms_A": {"here": 2.21, "in_the_bulk": 1.67}}}, "structure": {"repeat_in_the_plane_A": [[8.9491, 0.0, 0.0], [-2.983, 14.9152, 0.0]], "lower_crystal": {"fills_the_heights_below_A": -0.149, "vectors_A": [[-2.983, 0.0, 0.0], [0.0, -14.9152, 0.0], [0.0, -4.1763, 0.5966]], "atoms_A": [["Ru", 4.475, 7.458, 0.0], ["Al", 2.983, 9.546, -0.298]]}, "atoms_between_A": [["Ru", 4.478, 7.455, -0.005], ["Ru", -1.492, 7.458, 0.0], ["Ru", 1.488, 7.46, 0.005], ["Al", 5.97, 5.362, 0.261], ["Al", 2.979, 5.366, 0.261], ["Al", 0.0, 5.366, 0.272], ["Ru", 1.486, 3.279, 0.599], ["Ru", 4.469, 3.286, 0.601], ["Ru", 7.463, 3.282, 0.604], ["Al", -0.009, 1.191, 0.904], ["Al", 5.966, 1.199, 0.905], ["Al", 2.98, 1.198, 0.912], ["Ru", 1.491, 14.02, 1.181], ["Ru", -1.494, 14.019, 1.188], ["Ru", 4.467, 14.019, 1.189], ["Al", -0.006, 11.926, 1.463], ["Al", 2.992, 11.93, 1.49], ["Al", 5.96, 11.935, 1.494], ["Ru", -1.497, 9.846, 1.821], ["Ru", 1.497, 9.848, 1.821], ["Ru", 4.487, 9.848, 1.823], ["Al", 3.008, 7.756, 2.085], ["Al", -0.003, 7.756, 2.091], ["Al", 5.969, 7.752, 2.092], ["Ru", 4.483, 5.654, 2.344], ["Ru", 1.501, 5.665, 2.347], ["Ru", 7.456, 5.656, 2.354], ["Al", 2.966, 3.572, 2.694], ["Al", 5.969, 3.576, 2.7], ["Al", -0.002, 3.575, 2.705], ["Ru", 1.473, 1.485, 2.995], ["Ru", 4.475, 1.498, 3.0], ["Ru", 7.436, 1.486, 3.011], ["Al", 0.008, 14.327, 3.267], ["Al", 5.938, 14.315, 3.274], ["Al", 2.963, 14.315, 3.281], ["Ru", 1.467, 12.22, 3.543], ["Ru", -1.481, 12.231, 3.562], ["Ru", 4.473, 12.229, 3.593], ["Al", -0.016, 10.147, 3.928], ["Al", 3.021, 10.155, 3.934], ["Al", 5.976, 10.156, 3.953], ["Ru", 1.522, 8.076, 4.146], ["Ru", -1.487, 8.059, 4.174], ["Ru", 4.502, 8.058, 4.195], ["Al", 0.012, 5.956, 4.389], ["Al", 3.018, 5.953, 4.399], ["Al", 5.972, 5.947, 4.422], ["Ru", 4.456, 3.873, 4.773], ["Ru", 1.482, 3.875, 4.804], ["Ru", 7.449, 3.868, 4.808], ["Al", 2.969, 1.818, 5.076], ["Al", -0.039, 1.804, 5.095], ["Al", 5.932, 1.815, 5.138], ["Ru", -1.513, 14.642, 5.323], ["Ru", 1.462, 14.65, 5.385], ["Ru", 4.427, 14.616, 5.397], ["Al", 2.866, 12.533, 5.568], ["Al", 6.054, 12.523, 5.606], ["Al", -0.004, 12.526, 5.639], ["Ru", 1.511, 10.442, 6.003], ["Ru", -1.481, 10.457, 6.087], ["Ru", 4.517, 10.484, 6.12], ["Al", 0.04, 8.385, 6.199], ["Al", 3.047, 8.386, 6.253], ["Al", 6.016, 8.379, 6.303], ["Ru", 1.541, 6.281, 6.444], ["Ru", 7.51, 6.255, 6.476], ["Ru", 4.524, 6.241, 6.538], ["Al", 5.919, 4.177, 6.833], ["Al", 0.011, 4.219, 6.857], ["Al", 2.961, 4.204, 6.887], ["Ru", 1.417, 2.154, 7.285], ["Al", 5.941, 14.833, 7.291], ["Al", 2.895, 0.077, 7.294], ["Ru", 4.358, 2.196, 7.327], ["Ru", 7.435, 2.181, 7.396], ["Al", 5.884, 0.123, 7.424], ["Ru", 4.416, 12.767, 7.569], ["Ru", 1.452, 12.877, 7.825], ["Ru", -1.47, 12.889, 7.85], ["Al", 0.068, 10.742, 8.07], ["Al", 2.936, 10.786, 8.094], ["Al", 6.064, 10.687, 8.342], ["Al", 0.134, 6.553, 8.372], ["Al", 3.027, 6.48, 8.404], ["Ru", 1.592, 8.645, 8.406], ["Al", 6.099, 6.489, 8.425], ["Ru", -1.306, 8.594, 8.433], ["C", -0.011, 1.634, 8.533], ["Ru", 4.547, 8.596, 8.54], ["Ru", 1.088, 0.347, 9.575], ["Ru", 3.176, 13.727, 9.577], ["Ru", 5.644, 13.097, 9.597], ["C", 3.038, 9.245, 9.623], ["Al", 2.693, 2.53, 9.646], ["Ru", 5.109, 1.58, 9.645], ["Al", 0.595, 14.403, 9.685], ["Ru", 4.141, 4.647, 9.761], ["Ru", 0.084, 3.113, 9.814], ["Al", 7.474, 0.948, 9.854], ["Al", 6.541, 3.71, 9.982], ["Ru", -1.17, 5.954, 10.32], ["Al", 1.49, 5.233, 10.365], ["Ru", 2.88, 7.434, 10.621], ["Al", 0.321, 8.043, 10.686], ["Ru", 6.798, 8.847, 10.743], ["Al", 5.31, 6.75, 10.776], ["Ru", 1.909, 10.171, 10.906], ["Al", 4.467, 9.474, 11.099], ["Al", -0.554, 10.783, 11.159], ["Ru", 6.01, 11.476, 11.261], ["Ru", 1.114, 12.721, 11.363], ["Al", 3.571, 12.174, 11.461], ["Al", -1.353, 13.569, 11.563], ["Ru", 3.033, 0.797, 11.695], ["Ru", 5.072, 14.304, 11.722], ["Al", 5.508, 0.061, 11.774], ["Al", 0.545, 1.519, 11.896], ["Al", 4.53, 2.87, 11.917], ["Ru", 7.002, 2.164, 11.984], ["Ru", 2.055, 3.537, 12.049], ["Al", -0.47, 4.253, 12.239], ["Ru", 5.966, 4.921, 12.35], ["Al", 3.467, 5.616, 12.449], ["Ru", 0.96, 6.369, 12.556], ["Al", 7.398, 7.068, 12.673], ["Ru", 4.895, 7.757, 12.921], ["Al", 2.413, 8.47, 12.937], ["Ru", -0.049, 9.122, 12.979], ["Al", 6.45, 9.795, 13.235], ["Ru", 3.956, 10.522, 13.266], ["Al", 1.469, 11.194, 13.388], ["Ru", -1.002, 11.909, 13.421], ["Al", 5.475, 12.592, 13.605], ["Al", 0.523, 13.995, 13.637], ["Ru", 2.993, 13.31, 13.639], ["Ru", -1.972, 14.702, 13.787], ["Al", 7.453, 0.506, 13.957], ["Ru", 4.973, 1.197, 13.962], ["Al", 2.496, 1.872, 14.019], ["Ru", 0.023, 2.58, 14.152], ["Al", 6.481, 3.264, 14.27], ["Ru", 3.989, 3.942, 14.304], ["Al", 1.501, 4.653, 14.405], ["Ru", -0.998, 5.359, 14.549], ["Al", 5.466, 6.015, 14.684], ["Ru", 2.965, 6.744, 14.77], ["Al", 0.474, 7.45, 14.882], ["Ru", 6.941, 8.115, 15.036], ["Al", 4.447, 8.855, 15.194], ["Ru", 1.962, 9.52, 15.222], ["Al", -0.518, 10.208, 15.324], ["Ru", 5.948, 10.917, 15.47], ["Al", 3.46, 11.61, 15.543], ["Ru", 0.975, 12.309, 15.597], ["Al", -1.504, 13.001, 15.704], ["Ru", 4.958, 13.704, 15.839], ["Al", 2.479, 14.398, 15.888]], "upper_crystal": {"fills_the_heights_above_A": 15.938, "vectors_A": [[-8.9491, 0.0, 0.0], [2.983, -14.9152, 0.0], [3.9774, 1.3921, 0.1989]], "atoms_A": [["Ru", 7.948, -1.214, 15.788], ["Al", 5.462, -0.518, 15.888]]}}, "run_times": ["search for the boundary's low forms, on the learned potentials NEP89, PET-MAD-XS and PET-MAD, 5 runs: 7,561 to 7,635 s each on 32 vCPUs (AMD EPYC).", "anneals by molecular dynamics, and relaxations with a learned potential, and not DFT (314 atoms): 650 s on one shared H100.", "r²SCAN relaxation of a form of the boundary, in our DFT code, 19 runs (314 atoms): 142 to 1,009 s each on 32 vCPUs (AMD EPYC, AMD EPYC 9755, Intel Xeon).", "r²SCAN single points of the grains' perfect crystals, in our DFT code, 2 runs (2 atoms): 7 to 11 s each on one H200.", "r²SCAN relaxation of the clean boundary, in our DFT code (310 atoms): 16 s on one H200.", "relaxations of the guest in the perfect crystal's holes, on the learned potential PET-MAD (145 atoms): 98 s on 32 vCPUs (AMD EPYC).", "r²SCAN relaxation of the guest in the perfect crystal, in our DFT code, 2 runs (145 atoms): 13 to 14 s each on one H200.", "r²SCAN single point of the perfect supercell, in our DFT code, 2 runs (144 atoms): 10 to 57 s each on one H200.", "r²SCAN single point of the guest in the perfect crystal, in our DFT code (145 atoms): 65 s on one H200.", "PBEsol relaxation of the bulk, in our DFT code (2 atoms): 6 s on 16 vCPUs (AMD EPYC).", "PBEsol single point of the guest in the perfect crystal, in our DFT code (145 atoms): 35 s on one H200.", "PBEsol single point of the perfect supercell, in our DFT code (144 atoms): 30 s on one H200.", "RPBE relaxation of the bulk, in our DFT code (2 atoms): 6 s on 16 vCPUs (AMD EPYC).", "RPBE single point of the guest in the perfect crystal, in our DFT code (145 atoms): 37 s on one H200.", "RPBE single point of the perfect supercell, in our DFT code (144 atoms): 30 s on one H200.", "r²SCAN single point of the bicrystal with its guests, in our DFT code (314 atoms): 139 s on one H100.", "PBEsol single point of the bicrystal with its guests, in our DFT code (314 atoms): 69 s on one H100.", "PBEsol single points of the grains' perfect crystals, in our DFT code (2 atoms): 10 s on one H200.", "RPBE single point of the bicrystal with its guests, in our DFT code (314 atoms): 77 s on one H100.", "RPBE single points of the grains' perfect crystals, in our DFT code (2 atoms): 10 s on one H200.", "r²SCAN single point of the bicrystal, in our DFT code (310 atoms): 264 s on one H100.", "PBEsol single point of the bicrystal, in our DFT code (310 atoms): 63 s on one H200.", "RPBE single point of the bicrystal, in our DFT code (310 atoms): 69 s on one H200.", "r²SCAN transmission in our DFT code (460 atoms): 776 s on one H100.", "PBEsol transmission in our DFT code (460 atoms): 763 s on one H100.", "LAK transmission in our DFT code (460 atoms): 893 s on one H100.", "r²SCAN transmission in our DFT code (458 atoms): 410 s on one H200.", "PBEsol transmission in our DFT code (458 atoms): 364 s on one H200.", "LAK transmission in our DFT code (458 atoms): 441 s on one H200.", "r²SCAN relaxation of the boundary with its guests taken out again, in our DFT code (310 atoms): 16 s on one H100."]}